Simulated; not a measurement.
{"material": "amorphous SiO₂/largely crystalline HfO₂ with an oxide layer of 50% Hg and 50% Sc", "family": "dipole layers between amorphous silica and largely crystalline hafnia", "design": {"dopant": "Sc", "codopant": "Hg", "share": 50}, "added_cations_1e14_per_cm2": {"Hg": 3.63, "Sc": 3.63}, "method": "Learned potentials made this structure. NEP89 quenched the two films, and PET-MAD relaxed them, and then, with every mass set to 25 u, melted the middle of the stack at 5000 K, held it at 3200 K for 4.5 ps, cooled it to 1400 K in 9 ps and then to 100 K, and relaxed it. r²SCAN at 500 eV (PAW, Γ point, dipole correction) then relaxed it for up to 12 steps, towards 0.12 eV/Å. Atoms tagged 0 stayed where the potentials put them, and those tagged 2 moved as one body. The undoped stacks' and crystalline oxides' values were calculated beforehand in the DFT code, with the same PAW files. A threshold shift is the vacuum step of a blank, which is the same stack with a layer of HfO₂, less this stack's.", "check_against_measurements": "This method missed its check: for six elements, differences between mean shifts were 0.32 V off, where 0.25 was allowed and predicting no change gives 0.44. That supports a large change's direction, and not its size. The other quantities are unchecked. No measured shift was compared for Hg. Measured with Sc alone, in other stacks: −0.05 V for a whole film of its oxide, with fixed charge taken out (Adachi et al., ECS Transactions 11(4), 157, 2007).", "limits": "There is no silicon channel, gate metal or fixed charge, and the layer was put at the interface by hand. The potentials have no explicit long-range electrostatics. PET-MAD's energies favour large dipoles more than r²SCAN's do, so it probably exaggerates differences between layers. The slab's free faces can set its gap. The melt's height is fixed by an assumed volume for each oxide, which the added thickness mostly repeats.", "note": "This is one small glass. Its step scatters from glass to glass by 0.6 to 1.2 V, depending on the layer, so only the mean of many is a prediction. A state's shares are as the DFT code divides it among the atoms, and another division would give other shares.", "zero_of_the_shifts": "The blank only adds HfO₂ to HfO₂, which should shift nothing, yet its vacuum step lies 0.26 ± 0.05 V from that of the stack with no layer, for an unknown cause. So the zero of these shifts is unsure by about that much, and those from the blank were mostly more negative than the measured ones.", "r2SCAN": {"vacuum_step_hafnia_less_silica_eV": -0.896, "slab_gap_eV": 1.804, "highest_filled_state_shares": {"O": 0.95, "Si": 0.0, "Hf": 0.04, "Sc": 0.0, "Hg": 0.0}, "lowest_empty_state_shares": {"O": 0.47, "Si": 0.04, "Hf": 0.0, "Sc": 0.0, "Hg": 0.49}, "threshold_shift_V": -0.648, "largest_force_left_eV_per_angstrom": 0.603, "dopants": {"Hg": {"effective_coordination_number": 2.04, "oxygen_bond_angstrom": 2.032, "share_of_its_oxygens_on_Si": 0.75, "share_of_its_oxygens_on_Hf": 0.25}, "Sc": {"effective_coordination_number": 4.79, "oxygen_bond_angstrom": 2.077, "share_of_its_oxygens_on_Si": 0.59, "share_of_its_oxygens_on_Hf": 0.65}}, "Si_O_Si_bridges": 36, "oxygens_on_one_Si": 25, "O_O_bonds": 0}, "structure_from_the_learned_potentials": {"cell_angstrom": [10.5, 10.5, 29.0], "elements": "O Si Si Si O O O Si O O O O O O O Si O O Si Si O O Si O O Si O O Si O Si O Si O Si O O O Si O O O O O Si Si O O O Si O O O O Si O O Si O O O O O Si O Si O Si Si Si O O O O O Hf O Hf O O Hf Hf Hf Hf Hf O O O Hf O O O O Hf O Hf O O O O O O O O O O O O O Hf O Hf Hf O Hf Hf O O O O Hf Hf O O O Hf O O Hf O Hf Hf Hf O O O Hf O O O O Hf O O O Sc O O O O O Sc Hg Hg O Sc O O Hg O Hg Sc", "tags": "111010100110101011000100100011101000011111101111011010101000010100111010111121111111212121222221221212221222122122211111211122211122221122122121111111111111111111", "positions_angstrom": [[1.713, 8.612, 14.113], [7.278, 9.498, 10.524], [8.474, 6.523, 18.75], [6.634, 8.382, 7.593], [7.66, 0.488, 16.462], [3.826, 2.789, 8.908], [8.324, 8.4, 11.146], [9.465, 2.589, 8.36], [0.504, 2.255, 7.896], [5.631, 4.146, 13.343], [0.372, 5.954, 11.675], [0.215, 10.23, 7.854], [6.039, 9.784, 11.506], [9.564, 5.928, 6.173], [8.104, 0.371, 10.276], [0.152, 10.073, 6.218], [2.441, 4.61, 12.993], [6.846, 2.662, 10.516], [8.408, 1.641, 5.924], [4.251, 2.934, 7.368], [5.741, 6.997, 7.594], [1.573, 0.804, 12.887], [5.97, 5.375, 7.515], [7.142, 5.053, 6.452], [8.316, 5.095, 13.781], [5.689, 0.572, 6.186], [8.088, 7.968, 7.049], [10.138, 7.206, 8.483], [2.175, 1.01, 11.395], [6.376, 3.321, 17.792], [6.267, 4.16, 10.444], [8.391, 1.663, 7.558], [3.335, 3.593, 10.268], [6.766, 9.087, 9.035], [2.854, 0.858, 6.231], [1.548, 0.157, 5.559], [4.211, 0.313, 5.516], [1.188, 0.734, 10.069], [2.484, 8.439, 12.677], [6.059, 6.546, 13.487], [4.725, 4.167, 10.863], [5.019, 1.086, 13.251], [2.395, 4.96, 10.288], [4.683, 4.481, 7.068], [6.276, 10.235, 16.108], [4.713, 10.39, 12.24], [1.708, 1.828, 15.868], [9.358, 2.596, 9.969], [3.076, 2.492, 6.306], [8.197, 1.841, 10.906], [2.826, 6.884, 12.266], [6.43, 4.784, 8.951], [8.3, 7.417, 15.095], [9.149, 4.119, 7.964], [6.885, 5.158, 13.084], [2.651, 0.53, 7.842], [3.642, 0.361, 11.101], [9.586, 7.378, 6.95], [9.504, 0.503, 5.525], [8.792, 3.213, 5.525], [6.974, 1.133, 5.335], [2.472, 2.601, 11.164], [6.045, 9.573, 6.68], [6.964, 4.204, 16.493], [5.433, 1.809, 7.222], [8.686, 4.574, 6.47], [3.696, 3.846, 15.185], [9.153, 0.097, 16.971], [1.956, 5.536, 11.795], [1.196, 0.878, 8.475], [1.575, 9.053, 11.485], [10.424, 8.464, 6.053], [8.433, 2.655, 20.012], [3.502, 0.256, 18.721], [3.247, 2.636, 17.947], [6.732, 8.897, 19.186], [10.208, 1.159, 21.85], [3.076, 4.042, 19.452], [4.967, 8.017, 19.789], [1.197, 6.069, 15.867], [1.224, 0.139, 14.867], [1.879, 4.039, 16.159], [10.311, 8.612, 19.446], [3.015, 8.965, 19.46], [6.708, 4.938, 23.238], [1.37, 4.939, 19.908], [4.96, 8.89, 23.603], [5.065, 2.611, 20.006], [4.96, 7.522, 22.132], [5.94, 5.537, 16.357], [3.204, 3.687, 21.653], [6.708, 6.406, 21.844], [10.212, 3.687, 21.656], [10.208, 4.936, 23.241], [3.206, 1.158, 21.847], [6.201, 7.488, 15.274], [4.955, 3.641, 23.603], [1.461, 8.886, 23.604], [8.556, 1.781, 12.443], [10.207, 6.406, 21.848], [5.175, 0.933, 16.253], [1.46, 3.64, 23.615], [1.457, 0.829, 23.665], [8.458, 0.833, 23.664], [9.909, 10.219, 15.546], [8.455, 6.084, 23.662], [6.715, 3.685, 21.655], [4.959, 0.831, 23.657], [6.89, 3.141, 15.321], [4.959, 2.272, 22.132], [6.716, 8.935, 21.649], [1.612, 1.242, 17.933], [1.458, 7.521, 22.13], [1.457, 6.083, 23.662], [8.459, 7.523, 22.13], [10.391, 3.715, 19.508], [8.419, 7.734, 20.027], [6.041, 8.899, 17.109], [1.997, 9.794, 16.471], [8.555, 5.102, 19.512], [10.208, 10.183, 23.236], [4.983, 1.516, 18.264], [1.413, 2.313, 19.938], [0.177, 4.009, 14.944], [3.21, 6.407, 21.848], [6.711, 10.187, 23.234], [10.21, 8.936, 21.648], [9.872, 7.018, 18.137], [6.842, 3.857, 19.674], [4.972, 5.152, 19.54], [1.458, 2.274, 22.139], [8.46, 2.276, 22.137], [3.207, 10.183, 23.234], [8.463, 3.641, 23.614], [3.273, 7.799, 17.875], [6.968, 6.878, 18.276], [3.207, 4.936, 23.239], [6.712, 1.158, 21.845], [3.184, 5.156, 17.674], [4.96, 6.083, 23.665], [8.462, 8.89, 23.606], [4.728, 6.365, 17.975], [3.208, 8.935, 21.648], [1.153, 10.003, 19.075], [7.155, 5.114, 11.43], [4.044, 5.379, 13.93], [0.777, 3.491, 17.74], [8.827, 9.498, 18.191], [6.249, 9.409, 14.713], [6.272, 0.25, 19.096], [10.079, 1.197, 17.679], [5.159, 2.503, 14.587], [9.652, 2.84, 13.721], [9.694, 5.297, 10.1], [8.413, 4.876, 16.802], [9.605, 5.693, 15.416], [3.934, 9.118, 12.915], [1.494, 7.698, 20.055], [0.575, 8.266, 9.963], [4.135, 7.064, 15.36], [8.441, 8.08, 13.149], [2.33, 7.767, 16.011]]}, "structure_after_r2SCAN": {"cell_angstrom": [10.5, 10.5, 29.0], "elements": "O Si Si Si O O O Si O O O O O O O Si O O Si Si O O Si O O Si O O Si O Si O Si O Si O O O Si O O O O O Si Si O O O Si O O O O Si O O Si O O O O O Si O Si O Si Si Si O O O O O Hf O Hf O O Hf Hf Hf Hf Hf O O O Hf O O O O Hf O Hf O O O O O O O O O O O O O Hf O Hf Hf O Hf Hf O O O O Hf Hf O O O Hf O O Hf O Hf Hf Hf O O O Hf O O O O Hf O O O Sc O O O O O Sc Hg Hg O Sc O O Hg O Hg Sc", "tags": "111010100110101011000100100011101000011111101111011010101000010100111010111121111111212121222221221212221222122122211111211122211122221122122121111111111111111111", "positions_angstrom": [[1.742, 8.359, 13.877], [7.351, 9.372, 10.506], [8.47, 5.946, 18.087], [6.634, 8.382, 7.593], [7.761, 0.267, 16.282], [3.826, 2.789, 8.908], [8.391, 8.25, 11.101], [9.465, 2.589, 8.36], [0.504, 2.255, 7.896], [5.886, 3.944, 13.223], [0.552, 6.104, 11.732], [0.215, 10.23, 7.854], [6.093, 9.54, 11.477], [9.564, 5.928, 6.173], [8.162, 0.253, 10.306], [0.152, 10.073, 6.218], [2.614, 4.766, 13.015], [6.815, 2.547, 10.416], [8.408, 1.641, 5.924], [4.251, 2.934, 7.368], [5.741, 6.997, 7.594], [1.66, 0.662, 12.789], [5.97, 5.375, 7.515], [7.142, 5.053, 6.452], [8.588, 5.021, 13.545], [5.689, 0.572, 6.186], [8.088, 7.968, 7.049], [10.138, 7.206, 8.483], [2.283, 0.916, 11.323], [6.51, 2.889, 17.492], [6.272, 4.053, 10.37], [8.391, 1.663, 7.558], [3.376, 3.535, 10.295], [6.766, 9.087, 9.035], [2.854, 0.858, 6.231], [1.548, 0.157, 5.559], [4.211, 0.313, 5.516], [1.227, 0.79, 10.06], [2.558, 8.362, 12.459], [6.266, 6.362, 13.515], [4.762, 4.164, 10.865], [5.186, 0.962, 13.034], [2.382, 4.829, 10.283], [4.683, 4.481, 7.068], [6.42, 9.997, 15.828], [4.783, 10.247, 12.101], [1.694, 1.543, 15.626], [9.341, 2.525, 9.972], [3.076, 2.492, 6.306], [8.183, 1.754, 10.858], [3.022, 6.93, 11.851], [6.43, 4.784, 8.951], [8.537, 7.241, 15.048], [9.149, 4.119, 7.964], [7.077, 5.025, 13.04], [2.651, 0.53, 7.842], [3.727, 0.234, 10.955], [9.586, 7.378, 6.95], [9.504, 0.503, 5.525], [8.792, 3.213, 5.525], [6.974, 1.133, 5.335], [2.66, 2.506, 11.27], [6.045, 9.573, 6.68], [7.087, 3.85, 16.279], [5.433, 1.809, 7.222], [8.686, 4.574, 6.47], [3.864, 3.466, 14.98], [9.229, -0.196, 16.793], [2.102, 5.571, 11.737], [1.196, 0.878, 8.475], [1.655, 9.078, 11.318], [10.424, 8.464, 6.053], [8.479, 2.197, 19.699], [3.561, -0.205, 18.485], [3.305, 2.172, 17.646], [6.799, 8.469, 18.949], [10.242, 0.617, 21.526], [3.066, 3.552, 19.179], [5.024, 7.516, 19.439], [1.412, 5.859, 15.628], [1.263, -0.118, 14.635], [2.001, 3.665, 15.919], [10.317, 8.066, 19.102], [3.015, 8.504, 19.202], [6.742, 4.396, 22.914], [1.382, 4.421, 19.707], [4.993, 8.348, 23.279], [5.081, 2.156, 19.692], [4.993, 6.98, 21.808], [5.954, 5.04, 16.069], [3.237, 3.146, 21.328], [6.741, 5.864, 21.52], [10.245, 3.145, 21.331], [10.241, 4.394, 22.917], [3.239, 0.616, 21.523], [6.494, 7.224, 15.401], [4.988, 3.099, 23.279], [1.494, 8.345, 23.28], [8.416, 1.737, 12.42], [10.24, 5.864, 21.524], [5.301, 0.676, 15.943], [1.493, 3.098, 23.291], [1.49, 0.287, 23.341], [8.491, 0.291, 23.34], [9.974, 9.93, 15.362], [8.488, 5.543, 23.338], [6.748, 3.143, 21.331], [4.992, 0.289, 23.333], [7.275, 2.866, 15.064], [4.992, 1.73, 21.807], [6.749, 8.393, 21.325], [1.715, 0.769, 17.663], [1.491, 6.979, 21.805], [1.49, 5.541, 23.338], [8.492, 6.982, 21.806], [10.408, 3.19, 19.204], [8.432, 7.213, 19.621], [6.08, 8.744, 16.876], [2.131, 9.571, 16.221], [8.489, 4.691, 19.138], [10.241, 9.642, 22.911], [5.037, 1.028, 18.023], [1.478, 1.82, 19.608], [0.228, 3.818, 14.85], [3.243, 5.865, 21.524], [6.744, 9.645, 22.91], [10.244, 8.394, 21.324], [9.902, 6.571, 17.644], [6.875, 3.418, 19.391], [5.066, 4.708, 19.212], [1.491, 1.732, 21.815], [8.493, 1.734, 21.812], [3.24, 9.641, 22.91], [8.496, 3.099, 23.289], [3.247, 7.379, 17.616], [7.02, 6.666, 17.65], [3.24, 4.394, 22.915], [6.745, 0.616, 21.52], [3.184, 4.716, 17.438], [4.993, 5.542, 23.341], [8.495, 8.348, 23.281], [4.694, 5.932, 17.689], [3.241, 8.393, 21.323], [1.184, 9.48, 18.736], [7.245, 5.013, 11.327], [4.334, 5.142, 13.984], [0.865, 3.211, 17.481], [8.903, 9.132, 17.921], [6.498, 9.079, 14.507], [6.348, -0.17, 18.906], [10.154, 0.895, 17.526], [5.41, 2.259, 14.414], [9.61, 2.676, 13.688], [9.297, 5.504, 10.86], [8.431, 4.761, 16.665], [9.919, 5.618, 15.334], [3.94, 9.097, 12.888], [1.507, 7.19, 19.733], [0.689, 8.202, 9.836], [4.366, 6.791, 15.355], [8.529, 8.009, 13.129], [2.495, 7.549, 15.742]]}, "run_times": ["melt and quench of 2 cells with the learned potential PET-MAD, 64 runs (162 atoms): 2,800 to 8,957 s each on 4 vCPUs (AMD EPYC, Intel Xeon).", "r²SCAN relaxation, 122 runs (162 atoms): 133 to 1,452 s each on 16 vCPUs (AMD EPYC, Intel Xeon).", "HSE06 single point, 2 runs (162 atoms): 422 to 810 s each on 16 vCPUs (AMD EPYC, Intel Xeon)."]}